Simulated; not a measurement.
{"fragment": "Ta(CH3CH(CH2)CH3)Cl4", "formula": "TaC4H9Cl4", "abbreviations": {"CH3CH(CH2)CH3": "isobutyl, C4H9"}, "face": "Al₃Ta(110)", "about": "Part of a network of reactions for the thermal atomic layer deposition of Al3Ta on itself. The slab was cut from the crystal at rev-vdW-DF2's lattice (a = 3.846, c = 8.550 Å), and is 8.1 Å thick, with its lowest 57% of atoms held and Al outermost. In rev-vdW-DF2 it had the lowest surface energy of 23 endings of 9 low-index faces that aren't polar, each in its smallest cell, at chemical potentials midway between those of the film's equilibria with its two neighbouring solids. In rev-vdW-DF2's tests of this slab with Cl, CO and an adatom, a finer k-mesh than the energies' moved an energy of adsorption by up to 0.01 eV (0.7%), a wider cell (where the site was the same) by 0.01 eV (0.6%), and more held layers by 0.04 eV (2.3%), where the percentages are of those energies' mean size.", "method": "Plane-wave PAW DFT. rev-vdW-DF2 made the structures and vibrations, from starts that learned potentials proposed, and r²SCAN+rVV10, optB88-vdW and RPBE are single points on those structures. optB88-vdW is close kin to rev-vdW-DF2, so their agreement shows little, and RPBE has no dispersion, so it binds large fragments too weakly. A star marks what is adsorbed. Each fragment is alone in its cell on a clean face, where a film that grows is crowded and rough. Energies are electronic, with no zero-point energy unless they say so. The slab is Al66Ta18, with its lowest 48 atoms held, in a cell of 1.40 nm² by 27.5 Å, with a dipole correction. Its k-mesh is 2×2 shifted for structures and 3×3 for energies, which are extrapolated from a Gaussian smearing of 0.2 eV. Each energy had a search for lower electronic states. rev-vdW-DF2's also tested for a magnet, and the other methods have spin only where it found one. Free molecules and solids were relaxed in rev-vdW-DF2 too, in cells and meshes of their own, and each method has one cutoff for them and the slab. Atoms count as bonded within 1.22 times the sum of their covalent radii plus 0.1 Å, and hollows of different stacking aren't told apart. Wavenumbers are with the slab held still, so by the reduced mass the stretch of a bond to one of its atoms is too low, by up to about half where that atom is much the lighter.", "search": "The learned potential PET-MAD relaxed 112 starts, which were made by docking it at random sites. It then tried 96 changes to the lowest. Another learned potential relaxed 144 more starts. DFT relaxed 5 of the proposed structures.", "known_errors": ["Against 9 binding energies of H, O and small molecules on Ru, Rh and Ir, derived from measurements, the mean absolute error was 0.33 eV (29% of the mean size) in rev-vdW-DF2, 0.49 (43%) in r²SCAN+rVV10, 0.33 (29%) in optB88-vdW and 0.29 (25%) in RPBE. In rev-vdW-DF2, all of them were too strong. RPBE's error is mostly that of NH₃ and two alkanes, which it binds too weakly or not at all. In rev-vdW-DF2, 7 differences between them of over 0.2 eV (0.61 on average) were 25% off, and 100% had the right sign. So rev-vdW-DF2 missed our pass mark (0.2 eV and 25%, with differences under 50% off and 85% right in sign). Trends between faces are barely tested. No measured case had a halogen, a precursor or a large ligand, or was on Mo or a compound.", "In all 26 whole reactions that were checked against tabulated enthalpies (of metal halides, carbonyls and RuO₄), all four methods put the way from the gaseous precursor to the film too far uphill, by a mean 1.6 to 1.9 eV a molecule (47% to 57% of the mean size). Their spread doesn't show this error, and how it's shared among the steps is unknown.", "A random 75 early fragments were searched again, about three times as hard and from another seed. In rev-vdW-DF2 that found a state over 0.1 eV lower (3% of a mean formation energy) in 6 of them, by at most 0.8 eV. The larger ones among them had had about 50 to 65 starts on PET-MAD, where later ones have 112."], "first_starts_that_became_something_else_on_PET-MAD": {"Ta(CH3CH(CH2)CH3)Cl3* + Cl*": 31}, "formation_energy_eV": {"reaction": "Ta(solid) + 4 CH4(g) + 4 HCl(g) → Ta(CH3CH(CH2)CH3)Cl4* + 5.5 H2(g)", "rev-vdW-DF2": -2.53, "r²SCAN+rVV10": -2.65, "optB88-vdW": -2.9, "RPBE": -0.17, "range": "2.73 eV, 132% of their mean size (0.37 eV without RPBE)", "signs": "agree"}, "in_rev-vdW-DF2": {"bonded": "Ta to 4 Al and 1 Ta; Cl to 1 Al (×4)", "bonds_to_the_slab_Å": {"Ta1–Ta(s)": [3.02], "Ta1–Al(s)": [3.11, 3.11, 3.12, 3.13], "Cl15–Al(s)": [2.34], "Cl16–Al(s)": [2.34], "Cl17–Al(s)": [2.32], "Cl18–Al(s)": [2.32]}, "own_bonds_Å": {"Ta1–C2": 2.31, "C2–C5": 1.54, "C5–C7": 1.53, "C5–C11": 1.54, "Ta1–Cl15": 2.49, "Ta1–Cl16": 2.5, "Ta1–Cl17": 2.52, "Ta1–Cl18": 2.52}, "bader_charge_e": -1.77, "bader_charges_e": {"Ta1": 1.58, "C2": -0.34, "C5": 0.08, "C7": 0.02, "C11": 0.03, "Cl15": -0.74, "Cl16": -0.74, "Cl17": -0.75, "Cl18": -0.75}, "work_function_eV": {"clean": 4.01, "with_it": 4.51}, "d_band_centre_of_the_bonded_atoms_when_clean_eV": 0.47, "moment_of_the_cell_μB": 0.68, "largest_move_of_a_slab_atom_Å": 0.1, "poses_and_their_eV_above_it_on_the_structures_mesh": [["Ta to 4 Al and 1 Ta; Cl to 1 Al (×4)", 0.0], ["Ta to 4 Al and 1 Ta; C to 1 Al; H to 1 Al; Cl to 1 Al (×3)", 0.12], ["Ta to 5 Al; Cl to 1 Al (×4)", 0.24], ["Ta to 5 Al; Cl to 1 Al (×4)", 0.27]], "structure_Å": "Ta1 0.00 0.00 1.85; C2 -0.17 0.11 4.15; H3 -1.25 -0.07 4.30; H4 0.00 1.16 4.41; C5 0.61 -0.77 5.14; H6 0.65 -1.81 4.76; C7 2.04 -0.27 5.35; H8 2.59 -0.92 6.04; H9 2.61 -0.22 4.41; H10 2.02 0.75 5.78; C11 -0.12 -0.82 6.49; H12 0.42 -1.44 7.21; H13 -0.22 0.19 6.91; H14 -1.14 -1.23 6.37; Cl15 1.71 -1.74 2.35; Cl16 1.69 1.76 2.37; Cl17 -1.64 -1.83 2.38; Cl18 -1.74 1.76 2.34; Ta(s) -0.03 0.00 -1.17; Al(s) 1.37 -2.15 0.07; Al(s) -1.42 2.16 0.07; Al(s) -1.42 -2.16 0.09; Al(s) 1.38 2.16 0.08"}, "run_times": ["a search for a fragment's poses with the learned potential PET-MAD (102 atoms): 686 s on 16 vCPUs (AMD EPYC).", "relaxations with a learned potential, and not DFT (102 atoms): 34 s on one shared H100.", "rev-vdW-DF2 relaxation of a slab, 6 runs (84 to 102 atoms): 35 to 900 s each on 16 vCPUs (AMD EPYC, Intel Xeon).", "rev-vdW-DF2 single point on a slab, with a search for lower electronic states, 2 runs (84 atoms): 17 to 232 s each on 16 vCPUs (AMD EPYC).", "r²SCAN+rVV10 single point on a slab, with a search for lower electronic states (84 atoms): 101 s on 16 vCPUs (AMD EPYC).", "optB88-vdW single point on a slab, with a search for lower electronic states (84 atoms): 38 s on 16 vCPUs (AMD EPYC).", "RPBE single point on a slab, with a search for lower electronic states (84 atoms): 43 s on 16 vCPUs (AMD EPYC).", "rev-vdW-DF2 single point on a slab, with a search for lower electronic states (102 atoms): 145 s on 32 vCPUs (AMD EPYC).", "rev-vdW-DF2 force constants of an adsorbate by finite differences in the DFT code, 3 runs (102 atoms): 1,060 to 3,808 s each on 16 vCPUs (AMD EPYC, Intel Xeon).", "r²SCAN+rVV10 single point on a slab, with a search for lower electronic states (102 atoms): 535 s on 32 vCPUs (Intel Xeon).", "optB88-vdW single point on a slab, with a search for lower electronic states (102 atoms): 174 s on 32 vCPUs (Intel Xeon).", "RPBE single point on a slab, with a search for lower electronic states (102 atoms): 133 s on 32 vCPUs (Intel Xeon)."]}